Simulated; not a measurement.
{"formula": "SrSnF4", "space_group": "P4/nmm", "property": "surface energy and band edges", "of": {"face": "(1 0 2)", "termination": "Sn (out of Sr2Sn2), with F at 0.45 Å, F at 1.31 Å, F at 2.08 Å, F at 2.43 Å, Sr2Sn (out of Sr2Sn2) at 3.25 Å and F at 3.72 Å beneath it as cut"}, "method": {"name": "r²SCAN+rVV10 on a slab", "program": "dft"}, "notes": ["The cut isn't flat, but goes round some atoms.", "The cut breaks 14.2 Sr–F (2.46 to 3.03 Å) and 3.6 Sn–F (2.23 Å) bonds per nm², for the two new faces together.", "The slab is bare and stoichiometric. A learned potential (PET-OMat) chose its cut and starting positions, from which r²SCAN+rVV10 relaxed it, with its middle held.", "The values leave out spin–orbit coupling.", "The remaining notes are on the crystal's structure and ground state.", "The gap of a halide in r²SCAN+rVV10 is typically 25 to 35% too narrow, by our tests."], "caution": "Some of these results are doubtful; see the notes after them.", "structure": {"origin_choice": 2, "cell": {"a": 4.232, "c": 10.268}, "sites": [["Sr", "2c", 0.25, 0.25, 0.1224], ["Sn", "2c", 0.25, 0.25, 0.628], ["F", "2a", 0.75, 0.25, 0], ["F", "2c", 0.25, 0.25, 0.8291], ["F", "4f", 0.75, 0.25, 0.303]], "relaxed_in": "r²SCAN+rVV10", "starting_structure": "a calculated one from the Materials Cloud three-dimensional crystals database, as copied in the data set Massive Atomic Diversity", "slab": {"atoms": 72, "thickness_A": 19.6, "surface_cell": {"a": 4.23, "b": 13.31, "gamma": 90.0}}}, "values": {"surface_energy_J_per_m2": null, "ionisation_energy_eV": null, "electron_affinity_eV": null}, "ground_state": {"method": "r²SCAN+rVV10", "program": "dft", "energy_above_hull_meV_per_atom": 15, "magnetic_order": "none"}, "notes_on_the_results": {"notes": ["More than 3.5 Å below the face, neighbouring atoms move 1.1 Å against each other as the slab relaxes, so it may no longer be a piece of this crystal. So its figures are unreliable, and none is given as a value.", "The remaining notes are on the crystal's structure and ground state.", "Learned potentials relaxed some other structures of this formula and put them higher, and DFT didn't calculate them, so one may still be lower."], "on_the_method": {"known_error": "None applies, since it gives no value."}}, "run_times": {"this_property": ["The learned potential PET-OMat, first guess at the structure, which DFT may not use (12 atoms): 9 s on 4 vCPUs (AMD EPYC).", "The learned potential PET-OMat, screening and relaxations of candidate slabs, 2 runs (at most 128 atoms): 2.2 min (1 face) and 7.0 min (13 faces) on 16 vCPUs (AMD EPYC).", "r²SCAN+rVV10 relaxation in a fixed cell, 6 runs (cell with vacuum): from 8 s (24 atoms, 16 k-points, 4 steps) to 1.8 min (72 atoms, 8 k-points, 14 steps) on 16 vCPUs (AMD EPYC), summing to 4.8 min.", "r²SCAN+rVV10 single point, 6 runs: from 6 s (12 atoms, 75 k-points) to 26 s (36 atoms, 25 k-points, cell with vacuum) on 4 vCPUs (AMD EPYC), summing to 85 s.", "r²SCAN+rVV10 single point, 4 runs (10 k-points, cell with vacuum): from 21 s (48 atoms) to 45 s (72 atoms) on 16 vCPUs (AMD EPYC), summing to 2.3 min.", "r²SCAN+rVV10 single point with band energies, 3 runs (cell with vacuum): from 21 s (36 atoms, 25 k-points, bands at 23 k-points) to 1.7 min (72 atoms, 10 k-points, bands at 21 k-points) on 16 vCPUs (AMD EPYC), summing to 3.4 min.", "r²SCAN+rVV10 single point with band energies (12 atoms, 36 k-points, bands at 1 k-point): 7 s on 4 vCPUs (AMD EPYC).", "HSE06 single point with band energies (12 atoms, 36 k-points, bands at 1 k-point): 10 s on 16 vCPUs (AMD EPYC).", "HSE06 single point, 2 runs (cell with vacuum): 15 s (24 atoms, 9 k-points) and 50 s (48 atoms, 3 k-points) on 16 vCPUs (AMD EPYC).", "Together these used 5.7 vCPU-hours.", "These runs were for 3 cuts of its faces together."]}}